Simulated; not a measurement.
{"series": "Wet etching by H₃PO₄, with 1 further water molecule: SiF₃ bound to SiH₃ through a bridge", "what_changes": "the bridge", "about": "These values are gathered from the members' own records, and the series may have further members that aren't given here. A pair of members is compared in the methods that have both. The methods disagree on it if two put it in opposite orders, each by more than any stated margin, and it's otherwise too close to tell if one is within that margin. Signs are counted likewise. A percentage is null where the mean size is within the margin. Agreement between methods doesn't show that they're right.", "quantities": [{"quantity": "the free-energy barrier at 25 °C, in kJ/mol, as the largest rise from the separate reactants, their complex or an intermediate", "methods_and_checks": ["Each cluster is a free molecule, whose name gives the bond that breaks after a dash, or as atoms 1 and 2 of its SMILES, and one step's rate isn't a film's etch rate. The functionals' values are def2-TZVPD single points by PySCF 2.15.1, in SMD water unless another continuum is named, on B3LYP-D4's structures, which a learned potential proposed, and with B3LYP-D4's vibrations. Any CCSD(T) is Psi4 1.11's DLPNO, with MP2's correction to the basis limit and ωB97M-V's solvation. The separate reactants are the cluster alone, and the etchant with its waters, each at 1 mol/L but for water, which is pure. Every method's barrier is along the path whose top is the lowest found by ωB97M-V, though it may start from a minimum beside that path, and every method's highest free energy is on that same path, which needn't be the lowest by the other methods. These calculations missed their check against measurements. ωB97M-V's barriers are 13 kJ/mol (17%) off on average for molecules in water, and order 49 of 53 clearly different pairs rightly, but its differences are about as far off as the measured ones are large. Against films' etch rates it's 27 kJ/mol (30%) off for Si, Ge and their compounds, and 44 (54%) too low for metals' oxides. It orders only 24 of 35 clear pairs of films rightly, and wrongly makes nitride faster than silica in dilute HF, and Ge slower than Si in H₂O₂."], "members": [{"member": "SiF₃–OSiH₃", "note": "Associative.", "ωB97M-V": 54.4, "PBE0-D3(BJ)": 62.7, "r²SCAN-D4": 55.6, "LC-ωPBE-D3(BJ)": 55.3, "CCSD(T)": 70.7, "ωB97M-V in C-PCM": 54.9}, {"member": "SiF₃–NHSiH₃", "note": "Associative.", "ωB97M-V": 50.5, "PBE0-D3(BJ)": 48.2, "r²SCAN-D4": 47.6, "LC-ωPBE-D3(BJ)": 54.6, "ωB97M-V in C-PCM": 45.1}, {"member": "SiF₃–N(SiH₃)₂", "note": "Associative.", "ωB97M-V": 42.6, "PBE0-D3(BJ)": 38.7, "r²SCAN-D4": 32.2, "LC-ωPBE-D3(BJ)": 36.3, "ωB97M-V in C-PCM": 47.1}]}, {"quantity": "the path's highest free energy above the separate reactants at 25 °C, in kJ/mol", "methods_and_checks": ["Each cluster is a free molecule, whose name gives the bond that breaks after a dash, or as atoms 1 and 2 of its SMILES, and one step's rate isn't a film's etch rate. The functionals' values are def2-TZVPD single points by PySCF 2.15.1, in SMD water unless another continuum is named, on B3LYP-D4's structures, which a learned potential proposed, and with B3LYP-D4's vibrations. Any CCSD(T) is Psi4 1.11's DLPNO, with MP2's correction to the basis limit and ωB97M-V's solvation. The separate reactants are the cluster alone, and the etchant with its waters, each at 1 mol/L but for water, which is pure. Every method's barrier is along the path whose top is the lowest found by ωB97M-V, though it may start from a minimum beside that path, and every method's highest free energy is on that same path, which needn't be the lowest by the other methods. These calculations missed their check against measurements. ωB97M-V's barriers are 13 kJ/mol (17%) off on average for molecules in water, and order 49 of 53 clearly different pairs rightly, but its differences are about as far off as the measured ones are large. Against films' etch rates it's 27 kJ/mol (30%) off for Si, Ge and their compounds, and 44 (54%) too low for metals' oxides. It orders only 24 of 35 clear pairs of films rightly, and wrongly makes nitride faster than silica in dilute HF, and Ge slower than Si in H₂O₂."], "members": [{"member": "SiF₃–OSiH₃", "ωB97M-V": 54.4, "PBE0-D3(BJ)": 62.7, "r²SCAN-D4": 55.6, "LC-ωPBE-D3(BJ)": 55.3, "CCSD(T)": 70.7, "ωB97M-V in C-PCM": 54.9}, {"member": "SiF₃–NHSiH₃", "ωB97M-V": 28.6, "PBE0-D3(BJ)": 30.1, "r²SCAN-D4": 25.8, "LC-ωPBE-D3(BJ)": 31.0, "CCSD(T)": 35.6, "ωB97M-V in C-PCM": 29.7}, {"member": "SiF₃–N(SiH₃)₂", "ωB97M-V": 42.6, "PBE0-D3(BJ)": 38.7, "r²SCAN-D4": 32.2, "LC-ωPBE-D3(BJ)": 36.3, "ωB97M-V in C-PCM": 47.1}], "agreement": {"margin": 4.0, "all methods": {"on_each_member's_sign": {"agree": 3, "disagree": 0}, "on_each_pair's_order": {"agree": 3, "disagree": 0}}, "PBE0-D3(BJ) against ωB97M-V": {"on_each_member's_sign": {"agree": 3, "disagree": 0}, "on_each_pair's_order": {"agree": 3, "disagree": 0}, "mean_difference": 1.97, "mean_absolute_difference_as_percent_of_the_mean_size": 10.9, "mean_absolute_difference_in_changes_between_members_as_percent_of_their_mean_size": 47.3}, "r²SCAN-D4 against ωB97M-V": {"on_each_member's_sign": {"agree": 3, "disagree": 0}, "on_each_pair's_order": {"agree": 3, "disagree": 0}, "mean_difference": -4.0, "mean_absolute_difference_as_percent_of_the_mean_size": 11.5, "mean_absolute_difference_in_changes_between_members_as_percent_of_their_mean_size": 45.0}, "LC-ωPBE-D3(BJ) against ωB97M-V": {"on_each_member's_sign": {"agree": 3, "disagree": 0}, "on_each_pair's_order": {"agree": 3, "disagree": 0}, "mean_difference": -1.0, "mean_absolute_difference_as_percent_of_the_mean_size": 7.6, "mean_absolute_difference_in_changes_between_members_as_percent_of_their_mean_size": 33.7}, "ωB97M-V in C-PCM against ωB97M-V": {"on_each_member's_sign": {"agree": 3, "disagree": 0}, "on_each_pair's_order": {"agree": 3, "disagree": 0}, "mean_difference": 2.03, "mean_absolute_difference_as_percent_of_the_mean_size": 4.9, "mean_absolute_difference_in_changes_between_members_as_percent_of_their_mean_size": 15.5}, "CCSD(T) against ωB97M-V": {"on_each_member's_sign": {"agree": 2, "disagree": 0}, "on_each_pair's_order": {"agree": 1, "disagree": 0}, "mean_difference": 11.7, "mean_absolute_difference_as_percent_of_the_mean_size": 28.1, "mean_absolute_difference_in_changes_between_members_as_percent_of_their_mean_size": 36.0}}}, {"quantity": "the free energy of the whole reaction with the neutral reagent, between separate molecules with no explicit water at 25 °C, in kJ/mol", "methods_and_checks": ["Each cluster is a free molecule, whose name gives the bond that breaks after a dash, or as atoms 1 and 2 of its SMILES, and one step's rate isn't a film's etch rate. The functionals' values are def2-TZVPD single points by PySCF 2.15.1, in SMD water unless another continuum is named, on B3LYP-D4's structures, which a learned potential proposed, and with B3LYP-D4's vibrations. Any CCSD(T) is Psi4 1.11's DLPNO, with MP2's correction to the basis limit and ωB97M-V's solvation. The separate reactants are the cluster alone, and the etchant with its waters, each at 1 mol/L but for water, which is pure.", "Against eight measured equilibria, ωB97M-V's net reactions are 28 kJ/mol (109%) too favourable for the four in which HF replaces a borate's OH, and 6 (47%) off on average for the rest."], "members": [{"member": "SiF₃–OSiH₃", "ωB97M-V": 25.9, "PBE0-D3(BJ)": 25.7, "r²SCAN-D4": 24.9, "LC-ωPBE-D3(BJ)": 26.6, "CCSD(T)": 26.6, "ωB97M-V in C-PCM": 27.4}, {"member": "SiF₃–NHSiH₃", "ωB97M-V": -6.0, "PBE0-D3(BJ)": -4.5, "r²SCAN-D4": -9.4, "LC-ωPBE-D3(BJ)": -3.5, "CCSD(T)": -8.1, "ωB97M-V in C-PCM": -10.7}, {"member": "SiF₃–N(SiH₃)₂", "ωB97M-V": -13.8, "PBE0-D3(BJ)": -12.5, "r²SCAN-D4": -17.3, "LC-ωPBE-D3(BJ)": -10.6, "CCSD(T)": -16.5, "ωB97M-V in C-PCM": -17.0}], "agreement": {"margin": 4.0, "all methods": {"on_each_member's_sign": {"agree": 2, "disagree": 0, "too_close_to_tell": 1}, "on_each_pair's_order": {"agree": 3, "disagree": 0}}, "PBE0-D3(BJ) against ωB97M-V": {"on_each_member's_sign": {"agree": 3, "disagree": 0}, "on_each_pair's_order": {"agree": 3, "disagree": 0}, "mean_difference": 0.867, "mean_absolute_difference_as_percent_of_the_mean_size": 6.6, "mean_absolute_difference_in_changes_between_members_as_percent_of_their_mean_size": 4.3}, "r²SCAN-D4 against ωB97M-V": {"on_each_member's_sign": {"agree": 3, "disagree": 0}, "on_each_pair's_order": {"agree": 3, "disagree": 0}, "mean_difference": -2.63, "mean_absolute_difference_as_percent_of_the_mean_size": 17.3, "mean_absolute_difference_in_changes_between_members_as_percent_of_their_mean_size": 6.3}, "LC-ωPBE-D3(BJ) against ωB97M-V": {"on_each_member's_sign": {"agree": 2, "disagree": 0, "too_close_to_tell": 1}, "on_each_pair's_order": {"agree": 3, "disagree": 0}, "mean_difference": 2.13, "mean_absolute_difference_as_percent_of_the_mean_size": 14.0, "mean_absolute_difference_in_changes_between_members_as_percent_of_their_mean_size": 6.3}, "CCSD(T) against ωB97M-V": {"on_each_member's_sign": {"agree": 3, "disagree": 0}, "on_each_pair's_order": {"agree": 3, "disagree": 0}, "mean_difference": -1.37, "mean_absolute_difference_as_percent_of_the_mean_size": 12.0, "mean_absolute_difference_in_changes_between_members_as_percent_of_their_mean_size": 8.6}, "ωB97M-V in C-PCM against ωB97M-V": {"on_each_member's_sign": {"agree": 3, "disagree": 0}, "on_each_pair's_order": {"agree": 3, "disagree": 0}, "mean_difference": -2.13, "mean_absolute_difference_as_percent_of_the_mean_size": 20.6, "mean_absolute_difference_in_changes_between_members_as_percent_of_their_mean_size": 15.6}}}]}